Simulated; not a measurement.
{"formula": "Ni2SiO4", "space_group": "Fd-3m", "property": "relaxed structure and ground state", "method": {"name": "BEEF-vdW", "program": "VASP 6.6.1", "in_general": "The crystal is relaxed with density functional theory in VASP, a plane-wave PAW code, using BEEF-vdW, a nonlocal van der Waals functional that was trained on molecules, solids and surfaces, with spin. DFT starts from a learned potential's guess (PET-MAD or PET-OMat) where that lies near the starting structure, and from the starting structure too where the guess goes far. A few collinear magnetic orders are tried wherever a moment survives, and the relaxation keeps the starting symmetry unless such an order lowers it. All this is at 0 K, for perfectly ordered crystals, without zero-point energy, spin–orbit coupling or a Hubbard U. VASP gives the energies, forces and stresses, and our own optimiser moves the atoms and the cell, with the stress corrected for the finite cutoff."}, "values": {"volume_Å3_per_atom": 9.71, "density_g_per_cm3": 5.12, "formation_energy_eV_per_atom": -1.54, "band_gap_eV": 1.42, "least_direct_gap_eV": 1.46, "magnetic_order": "antiferromagnetic", "net_spin_moment_μB_per_formula_unit": 0.0, "largest_atomic_spin_moment_μB": 1.58}, "structure": {"origin_choice": 2, "cell": {"a": 8.161}, "sites": [["Ni", "16c", 0, 0, 0], ["Si", "8b", 0.375, 0.375, 0.375], ["O", "32e", 0.2569, 0.2569, 0.2569]], "relaxed_in": "BEEF-vdW", "starting_structure": "a measured one from the Crystallography Open Database", "before_relaxation": {"space_group": "Fd-3m", "origin_choice": 2, "cell": {"a": 8.045}, "sites": [["Ni", "16c", 0, 0, 0], ["Si", "8b", 0.375, 0.375, 0.375], ["O", "32e", 0.2561, 0.2561, 0.2561]]}}, "measured": ["Measured at 293 K: a = 8.045 Å (Yamanaka, Physics and Chemistry of Minerals, 1986; COD 9005817). That crystal was made under high pressure. The relaxed volume is 4.4% larger. In the measured cell, the relaxed fractional coordinates put every atom within 0.02 Å of its measured place."], "notes_on_the_results": {"notes": ["Relaxed Ni₂SiO₄: space group Fd-3m, 14 atoms in the primitive cell, 9.71 Å³ per atom, 5.12 g/cm³", "Neighbours: Ni has 6 O at 2.10 Å [NiO₆ octahedron, angles 87 to 93°]. Si has 4 O at 1.67 Å [SiO₄ tetrahedron]. O has 1 Si at 1.67 Å and 3 Ni at 2.10 Å. The shortest Ni–Ni distance is 2.89 Å, Ni–Si 3.38 Å and Si–Si 3.53 Å.", "Formation energy: −1.540 eV per atom, from ferromagnetic fcc Ni (space group Fm-3m), Si (space group Fd-3m) and O₂ molecules.", "Magnetism: antiferromagnetic, with no net moment. Spins are opposed in 1/3 of the Ni–Ni pairs at 2.89 Å. The spins form (100) layers 2.0 Å apart, two up and two down. The moments within atomic spheres, whose radii are about 0.4 of each atom's shortest bond and so grow with it, are Ni ±1.58; O ±0.14 and ±0.05 μB.", "This is the lowest state found from six collinear starts. On the structure relaxed from parallel spins, rougher runs with fewer k-points give the states these energies in meV per Ni, by the share of Ni–Ni pairs that are opposed: this order (1/3 at 2.89 Å and 2/3 at 5.00 Å), −7.0; parallel, 0; 2/3 at 2.89 Å and 1/3 at 5.00 Å, +0.1; half at 2.89 Å and half at 5.00 Å, +12.6. With each relaxed and with the full k-points, this state lies 6.9 meV per Ni below parallel spins. The list leaves out further states, from +16.9 up.", "Band gap (BEEF-vdW): 1.42 eV, indirect. The least direct gap is 1.46 eV. That is in the zone of the magnetic cell, which is twice as large as the crystal's primitive cell and folds its bands."]}, "run_times": {"this_calculation": ["VASP, BEEF-vdW single point, 8 runs (14 atoms): from 22 s (3×3×3 k-mesh, light settings) to 2.7 min (3×3×3 k-mesh, spin-polarised, light settings) on 16 vCPUs, summing to 9.6 min.", "VASP, BEEF-vdW single point, 3 runs (28 atoms, spin-polarised): from 2.1 min (32 k-points, light settings) to 6.5 min (108 k-points) on 32 vCPUs, summing to 11 min.", "The learned potential PET-OMat, finite-difference Hessian to precondition DFT's relaxation, 2 runs: 9 s (28 atoms) and 11 s (14 atoms) on 4 vCPUs (AMD EPYC).", "VASP, BEEF-vdW relaxation (14 atoms, 4×4×4 k-mesh, spin-polarised, 3 steps): 4.0 min on 16 vCPUs (AMD EPYC).", "VASP, BEEF-vdW relaxation (28 atoms, 108 k-points, spin-polarised, 3 steps): 17 min on 32 vCPUs (AMD EPYC).", "VASP, BEEF-vdW single point with band energies (28 atoms, 108 k-points, bands at 93 k-points, spin-polarised): 22 min on 32 vCPUs (AMD EPYC).", "Together these used 30 vCPU-hours."]}}